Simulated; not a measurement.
{"formula": "Y2SiO5", "space_group": "C2/c", "property": "point defect", "of": {"defect": "interstitial H"}, "method": {"name": "HSE06 supercell at one k-point, with the atoms relaxed from where r²SCAN left them after a search in PBEsol, and corrected for its size, with r²SCAN's changes of energy in a larger supercell of 192 atoms", "program": "VASP 6.6.1, with our DFT code for the band gap and the permittivities, and pydefect 0.10.1 for the correction", "known_error": "Hydrogen's levels were 0.09 eV from measured ones on average in eight semiconductors, though in wide gaps it came out deep where a shallow state is also seen; those tests had no larger supercell and no relaxation in the hybrid."}, "notes": ["Charges from +1 to −1 were calculated, in a supercell of 96 atoms whose images lie 10.4 Å apart. There, at one mean-value k-point, away from Γ, VASP relaxed 28 defect structures with PBEsol, and then, with r²SCAN, the best at each charge that the defect held. A relaxation stops, often at its first step in the second functional, once it is predicted to gain under 4 meV more in the first or 8 meV in the second, and that gain is counted. One that runs out of steps may have up to 50 meV left. The size correction (after Kumagai and Oba) uses a static permittivity of 10.0 to 12.0 by axis.", "Only its likeliest places were calculated, so a lower one may have been missed. Only the nearest neighbours are listed, so longer bonds may be left out.", "The remaining notes are on the crystal's structure and ground state.", "The gap in r²SCAN is typically 20 to 30% too narrow, by our tests."], "caution": "Some of these results are doubtful; see the notes after them.", "values": {"host_band_gap_eV": 6.5, "stable_charges": [1, -1], "transition_levels": [{"charges": "+1/-1", "above_valence_band_eV": 4.26, "below_conduction_band_eV": 2.24}]}, "structure": {"cell": {"a": 14.431, "b": 6.739, "c": 10.426, "beta": 122.2}, "sites": [["Y", "8f", 0.0367, 0.2446, 0.4653], ["Y", "8f", 0.1416, 0.1234, 0.8352], ["Si", "8f", 0.1814, 0.4094, 0.3075], ["O", "8f", 0.0178, 0.0954, 0.8974], ["O", "8f", 0.0898, 0.4978, 0.1415], ["O", "8f", 0.1191, 0.2133, 0.3206], ["O", "8f", 0.2036, 0.1466, 0.6751], ["O", "8f", 0.2005, 0.4319, 0.9371]], "relaxed_in": "r²SCAN", "starting_structure": "a measured one from the Crystallography Open Database"}, "ground_state": {"method": "r²SCAN", "program": "our DFT code", "energy_above_hull_meV_per_atom": 0, "magnetic_order": "none"}, "notes_on_the_results": {"notes": ["VASP then relaxed the perfect cell and three of the defect's structures in HSE06, on the same lattice. The perfect cell's atoms moved by up to 0.06 Å, which gained 0.08 eV, and the defect's structures were given the same moves beforehand. The valence-band top is the perfect cell's highest level, moved by r²SCAN's step from its k-point to the true top. The gap of 6.50 eV is HSE06's by our DFT code on r²SCAN's structure, less the 0.01 eV by which relaxing narrowed it at the cell's k-point.", "With r²SCAN, VASP also relaxed the states that are stable or nearly so in a larger supercell, of 192 atoms whose images lie 13.5 Å apart, and corrected them likewise. That changed their energies by +0.01 eV at +1, 0.00 eV at 0 and 0.00 eV at −1. HSE06 wasn't run in that cell, and its energies at those charges are given the same changes.", "As the Fermi level rises through the gap, the defect's charge goes from +1 to −1. (+1/−1) lies 4.26 eV above the valence-band top and 2.24 eV below the conduction-band bottom. It takes more than one electron at once (negative U), and there the charge 0 lies 1.22 eV higher.", "Counting from the valence-band top, the study from r²SCAN's energies, in HSE06's gap of 6.51 eV on r²SCAN's structure, has (+1/−1) at 4.18 eV.", "At a charge of +1, it has 1 O at 0.99 Å. At a charge of −1, it has 2 Y at 2.29 Å and 6 O at 2.51 to 2.65 Å.", "The defect's own relaxation in HSE06 gained 0.04 eV at +1, 0.01 eV at 0 and 0.01 eV at −1.", "From H₂ gas at 1000 K and 1 bar, whatever else that would form, H⁺ costs −2.30 eV with the Fermi level at the valence-band top.", "HSE06 often makes so wide a gap too narrow, by a few tenths of an eV or, in the widest, by over 2 eV, so levels may lie further from one edge or both than is given, and one just inside the true gap may be missed."]}, "run_times": {"this_property": ["Our DFT code, r²SCAN single point (32 atoms, 30 k-points): 17 s on 4 vCPUs (Intel Xeon 6975P-C).", "Our DFT code, HSE06 single point with band energies (32 atoms, 16 k-points, bands at 4 k-points): 2.1 min on 16 vCPUs (AMD EPYC).", "Our DFT code, r²SCAN single point with band energies (32 atoms, 60 k-points, bands at 4 k-points): 10 s on 16 vCPUs (AMD EPYC).", "Our DFT code, r²SCAN DFPT Γ-point phonons, permittivity and Born charges with their ground state (32 atoms, 30 k-points, further k-points of its own for the field's response): 86 s on 16 vCPUs (AMD EPYC).", "pydefect, finite-size charge corrections, 32 runs: 1 to 3 s each on 4 vCPUs, summing to 59 s.", "Its runs, timed or not, include those on the perfect crystal, and the semilocal search for the defect's structures."]}}